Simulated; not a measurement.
{"formula": "Ca2AgGaN", "space_group": "P2_1/m", "property": "band gap", "method": {"name": "HSE06, without phonons or spin–orbit coupling", "program": "dft", "known_error": "In our tests HSE06 closed several narrow gaps, of up to 0.3 eV, and an optical one of 0.75 eV. A zero can also be false where the real crystal has a lower symmetry."}, "notes": ["The calculation keeps the crystal's symmetry, so it could miss a gap that needs orbitals or charges to order, or atoms to pair."], "structure": {"cell": {"a": 7.394, "b": 3.621, "c": 8.139, "beta": 115.34}, "sites": [["Ca", "2e", 0.1807, 0.25, 0.1615], ["Ca", "2e", 0.7344, 0.25, 0.1723], ["Ag", "2e", 0.4265, 0.25, 0.5999], ["Ga", "2e", 0.9169, 0.25, 0.5724], ["N", "2e", 0.0469, 0.25, 0.8357]], "relaxed_in": "r²SCAN", "starting_structure": "a calculated one from the Alexandria database"}, "values": {"band_gap_eV": 0.0}, "ground_state": {"method": "r²SCAN", "program": "dft", "energy_above_hull_meV_per_atom": 73, "band_gap_eV": 0.0, "magnetic_order": "none"}, "run_times": {"this_property": ["HSE06 single point with band energies (10 atoms, 80 k-points, bands at 10 k-points): 30 s on 16 vCPUs (AMD EPYC).", "HSE06 single point (10 atoms, 80 k-points): 17 s on 16 vCPUs (AMD EPYC).", "Together these used 13 vCPU-minutes."]}}